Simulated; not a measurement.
{"formula": "LiPtF5", "space_group": "C2/c", "property": "orbital make-up of the electronic states", "method": {"name": "r²SCAN, with Löwdin's projections of the states", "program": "our DFT code", "known_error": "In our tests on 61 crystals, our DFT code and VASP agreed within 0.05 eV on a centre and 1 point on a share nine times in ten, but another choice of orbitals often changes a share by 10 to 60% of itself, and typically moves a centre by 0.1 eV, or by 0.3 for an early metal's d and 0.7 for a metal's p."}, "notes": ["Our DFT code projects the states on free atoms' orbitals, made orthogonal by Löwdin's method, and our own script averages over energy, so counts and shares are approximate.", "A shell's centre is the mean energy of the middle 80% of its filled states, over all its element's atoms, and its marks are the means around their 10% and 90% points. Its count includes its share of the bonds, so a formally empty shell has one too.", "What a shell has below the lowest energy that is counted, as in the 2s bands of N, O and F, is left out, so its count can be short.", "Energies are from the valence-band top, and states are counted down to −12 eV. A shell may have gaps between its marks, so its centre is a mean and needn't be a level. Weight in a distant band can pull a mark far out, and the centre too.", "The shares of the highest filled and the lowest empty state are means over any states that are degenerate with them. Those within 0.3 eV can differ, since a flatter band nearby can outweigh that state.", "The rest of the states lies in shells that aren't named, such as most elements' outer s, or in no orbital, as between the atoms. Most metals' empty p shells aren't projected on, so their neighbours' counts and shares take in part of that weight.", "These states are calculated without spin–orbit coupling, which would split Pt 5d."], "caution": "The crystal's structure or ground state is in some doubt; see the notes after the results.", "values": {"filled_shells": {"Pt 5d": {"electrons_per_atom": 7.3, "centre_eV": -3.56, "lower_mark_eV": -6.8, "upper_mark_eV": -0.3}, "F 2p": {"electrons_per_atom": 5.6, "centre_eV": -3.6, "lower_mark_eV": -6.4, "upper_mark_eV": -1.3}}, "shares_within_0.3_eV_of_the_valence_band_top_percent": {"F 2p": 50, "Pt 5d": 48, "the rest": 2}, "shares_within_0.3_eV_of_the_conduction_band_bottom_percent": {"Pt 5d": 61, "F 2p": 29, "the rest": 11}, "shares_of_the_highest_filled_state_percent": {"F 2p": 53, "Pt 5d": 46, "the rest": 1}, "shares_of_the_lowest_empty_state_percent": {"Pt 5d": 62, "F 2p": 27, "the rest": 11}}, "structure": {"cell": {"a": 7.782, "b": 7.367, "c": 7.337, "beta": 117.21}, "sites": [["Li", "4e", 0, 0.4119, 0.25], ["Pt", "4a", 0, 0, 0], ["F", "4e", 0, 0.9013, 0.25], ["F", "8f", 0.0492, 0.2497, 0.4598], ["F", "8f", 0.2262, 0.4516, 0.8489]], "relaxed_in": "r²SCAN", "starting_structure": "a calculated one from the Alexandria database"}, "ground_state": {"method": "r²SCAN", "program": "our DFT code", "energy_above_hull_meV_per_atom": 44, "magnetic_order": "none"}, "notes_on_the_results": {"notes": ["The remaining notes are on the crystal's structure and ground state.", "In our tests on compounds of Rh, Ir, Pd, Pt or Au with oxygen or a halogen, so narrow a gap in r²SCAN was typically 45 to 65% narrower than HSE06's, which may itself be too wide."]}, "run_times": {"this_property": ["Our DFT code, r²SCAN single point with density of states (14 atoms, 100 k-points, 1,089-point k-mesh for the density of states): 25 s on 16 vCPUs (Intel Xeon)."]}}